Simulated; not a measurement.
{"formula": "NaSr4Sb3O12", "space_group": "P2_1/c", "property": "Mössbauer parameters", "of": {"nucleus": "121Sb"}, "method": {"name": "r²SCAN", "program": "dft", "known_error": "In our tests its isomer shifts missed 16 measured ones by 0.5 mm/s on average, and its quadrupole couplings missed 83 measured ones of various elements, three of them Sb's, by 10% in the median."}, "notes": ["The parameters are for atoms at rest. Velocities are for the γ ray of 37.13 keV. The coupling is eQVzz, for the ground level's tabulated quadrupole moment Q of −543 mb (Stone, IAEA, INDC(NDS)-0833, 2021). A site's number counts its element's sites in the structure's order.", "The isomer shift is against InSb, from the density at the nucleus by a straight line that is fitted to the measured shifts of 16 sites. In our tests that line put InSb itself at +0.47 mm/s, and not at zero. How well it ranks similar crystals hasn't been tested.", "Spin–orbit coupling is left out, which can move the gradients at and beside Sb. In our tests it moved some heavy elements' by next to nothing, and Bi's in Bi₂Se₃ by over half.", "The remaining notes are on the crystal's structure and ground state.", "The gap in r²SCAN is typically 20 to 30% too narrow, by our tests."], "structure": {"cell": {"a": 8.119, "b": 8.103, "c": 11.453, "beta": 134.83}, "sites": [["Na", "2a", 0, 0, 0], ["Sr", "4e", 0.0268, 0.246, 0.2617], ["Sr", "4e", 0.4618, 0.7454, 0.7262], ["Sb", "2b", 0.5, 0, 0], ["Sb", "2c", 0, 0, 0.5], ["Sb", "2d", 0.5, 0, 0.5], ["O", "4e", 0.015, 0.7282, 0.0391], ["O", "4e", 0.2144, 0.5352, 0.9643], ["O", "4e", 0.2393, 0.5353, 0.4667], ["O", "4e", 0.2844, 0.0373, 0.7498], ["O", "4e", 0.3039, 0.0339, 0.2721], ["O", "4e", 0.4863, 0.2499, 0.0288]], "relaxed_in": "r²SCAN", "starting_structure": "a calculated one from the Materials Project"}, "values": {"sites": {"Sb1": {"isomer_shift_mm_per_s": 7.13, "quadrupole_coupling_mm_per_s": 14.09, "Vzz_1e21_V_per_m2": -32.1, "asymmetry": 0.03, "Vzz_axis": "towards a neighbouring O"}, "Sb2": {"isomer_shift_mm_per_s": 7.12, "quadrupole_coupling_mm_per_s": 14.28, "Vzz_1e21_V_per_m2": -32.6, "asymmetry": 0.02, "Vzz_axis": "towards a neighbouring O"}, "Sb3": {"isomer_shift_mm_per_s": 7.06, "quadrupole_coupling_mm_per_s": 14.38, "Vzz_1e21_V_per_m2": -32.8, "asymmetry": 0.02, "Vzz_axis": "towards a neighbouring O"}}, "mean_isomer_shift_mm_per_s": 7.1}, "ground_state": {"method": "r²SCAN", "program": "dft", "energy_above_hull_meV_per_atom": 15, "magnetic_order": "none"}, "notes_on_the_results": {"notes": ["By Löwdin's projections, Sb1's valence shell holds 0.96 s and 1.78 p electrons, of which the p orbital along the axis of Vzz holds 0.60 electrons, and the two across it 0.59 each on average; Sb2's valence shell holds 0.95 s and 1.78 p electrons, of which the p orbital along the axis of Vzz holds 0.60 electrons, and the two across it 0.59 each on average; Sb3's valence shell holds 0.96 s and 1.78 p electrons, of which the p orbital along the axis of Vzz holds 0.60 electrons, and the two across it 0.59 each on average. These counts move charge from anions to cations, so they compare only between sites with like neighbours, and to about 0.03 electron. In our tests an imbalance of under 0.2 electron followed the gradient poorly. In a few test crystals an s electron was worth about −19 mm/s of shift, and a p electron +1."]}, "run_times": {"this_property": ["r²SCAN single point with electric field gradients (40 atoms, 90 k-points): 23 s on 16 vCPUs (AMD EPYC).", "r²SCAN single point (40 atoms, 90 k-points): 37 s on 16 vCPUs (AMD EPYC).", "Together these used 16 vCPU-minutes."]}}